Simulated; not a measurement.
{"subject": "Segregation of Ni in place of Si to the coincidence interface of Si-terminated NiSi2(111) with N-terminated TiN(111)", "series": ["Guests in place of Si at the coincidence interface of Si-terminated NiSi2(111) with N-terminated TiN(111), in which the guest changes", "Ni in place of Si at the interfaces of NiSi2 (fluorite), in which the other material or the faces that meet changes"], "method": "Plane-wave PAW r²SCAN, at a cutoff of 510 eV, with no spin–orbit coupling, zero-point energy or entropy. The periodic cell has 192 sites and one guest for every 0.88 nm² of the interface, 10.1 Å from its images. Its size is fixed, and its second interface, whose atoms are held, is 16.2 Å away across the NiSi2. The learned potential PET-MAD proposed forms at the interface from 88 starts. r²SCAN relaxed 7 of those forms, mostly the likeliest to be lowest. The perfect crystal, in a cell of 96 sites, was searched likewise. A guest beside a vacancy wasn't tried, and a large one may lie lower there. Nor was it tried on the sites of the TiN or inside that, where it may lie lower. Relaxations ran to 0.015 eV/Å, looser than the program's default, on 4 k-points with a Gaussian smearing of 0.25 eV. Each energy is a single point on 27 k-points, at a smearing of 0.15 eV, with a search for lower electronic states, extrapolated to no smearing. In those the program solves a few k-points and interpolates to the rest, which isn't its default, and the search's trials take a coarser mesh. The other cells' meshes are about as dense. The other methods are such single points on r²SCAN's lowest structures, scaled to their own volume of NiSi2: PBEsol (480 eV, lengths × 1.0007) and RPBE (480 eV, lengths × 1.0174). Neighbours are an element's atoms up to 1.25 times as far as its nearest. A segregation energy is a form's energy less that of the guest's lowest form in the perfect crystal, so a negative one means that the interface binds it. Whether the guest would dissolve or precipitate isn't tested.", "known_errors": "In our tests on 6 cases at interfaces, twice the area moved the lowest segregation energy by 0.04 eV on average (8% of the mean size, and at most 0.11 eV), and the change in the work of separation by 0.07 eV on average (8% of the mean size, and at most 0.18 eV). Harder searches on other potentials found a form over 0.05 eV lower, in the bulk or at the interface, in none of 20 random cases, and on the faces in 4 of 20. None of those tests had a compound wire or SiO2. ", "lab_check": "Too few measurements could be compared to pass or fail our segregation energies at interfaces. Against the only one, a loosely measured enthalpy at Al's interface with Al₂O₃, r²SCAN bound the guest too weakly, by 57% of the measured size.", "clean_interface": {"method": "r²SCAN", "surface_cells_of_wire_and_partner": [7, 12], "angle_between_their_shortest_lattice_vectors_deg": 10.9, "wire_strain_percent": 0, "partner_principal_strains_percent": [-2.8, -2.8], "wire_thickness_A": 16.2, "partner_thickness_A": 8.8, "wire_atoms_in_a_full_layer": 21, "wire_atoms_added_at_the_interface": 3, "wires_outer_layers": [{"atoms": 24, "spacing_from_the_partners_first_layer_A": 2.59}], "pairs_across_the_interface": {"Ni-N": {"shortest_A": 3.07}, "Ni-Ti": {"shortest_A": 3.98}, "Si-N": {"shortest_A": 1.75, "within_2.18_A": {"pairs_per_nm2": 18.2, "mean_A": 1.8}}, "Si-Ti": {"shortest_A": 2.71, "within_3.25_A": {"pairs_per_nm2": 17.1, "mean_A": 2.85}}}, "a_layer_of_the_wire": "It has 3 planes, over which its values are means. The outermost plane is 1.34 Å from the partner's first layer.", "work_of_separation_J_m2": 2.69, "parted_face": "The faces keep the interface's own arrangement or number of atoms, so they aren't both perfect.", "work_of_adhesion_against_a_perfect_face_J_m2": 2.26, "work_of_parting_one_layer_within_the_wire_J_m2": 2.46, "doubts": ["Some of these results are doubtful; see the notes after them."], "found_by": "learned potentials' searches over translations and the number of the wire's formula units, with the lowest forms relaxed in r²SCAN. The orientation and termination were chosen, and the interface was kept sharp.", "antisites": "The clean interface already has Si on a site of the crystal's Ni (1.7 Å from the plane) and Ni on a site of the crystal's Si (4.1 Å from the plane). Sites here are named by their atoms in the clean cell. So a guest or vacancy in such an atom's place is really on the other sublattice, and its binding includes that antisite's removal, while the other element in its place restores the crystal's order.", "notes_on_the_results": {"doubts": ["At this strain the bare N-terminated face is metastable. "]}}, "in_the_perfect_crystal": [{"form": "in place of Si", "r²SCAN": {"site_without_the_guest": {"neighbours": "4 Ni at a mean 2.33 Å and 6 Si at a mean 2.69 Å", "Voronoi_volume_A3": 14.0}, "guest_to_neighbours_A": {"Ni": [2.49, 2.49, 2.5, 2.5], "Si": [2.53, 2.54, 2.54, 2.54, 2.54, 2.54]}, "guest_Voronoi_volume_A3": 13.4, "largest_move_of_the_host_A": 0.16, "guest_Bader_charge_e": -0.08}}], "at_the_interface": [{"form": "in place of Si, 2.0 Å from the plane", "such_places_per_nm2": 1.14, "r²SCAN": {"site_without_the_guest": {"neighbours": "3 Ni at a mean 2.24 Å and 5 Si at a mean 2.55 Å", "Voronoi_volume_A3": 13.6}, "guest_to_neighbours_A": {"Si": [2.25, 2.34, 2.35, 2.42, 2.64], "Ni": [2.35, 2.36, 2.39], "N": [3.1, 3.12, 3.45]}, "guest_Voronoi_volume_A3": 12.9, "largest_move_of_the_host_A": 0.25, "guest_Bader_charge_e": -0.29, "segregation_energy_eV": 0.68}}, {"form": "in place of Si, 1.7 Å from the plane", "such_places_per_nm2": 1.14, "r²SCAN": {"site_without_the_guest": {"neighbours": "2 Ni at a mean 2.33 Å, 6 Si at a mean 2.56 Å and 1 N at a mean 2.60 Å", "Voronoi_volume_A3": 13.5}, "guest_off_that_site_A": 0.32, "guest_to_neighbours_A": {"N": [2.1], "Si": [2.29, 2.32, 2.4, 2.44, 2.56, 2.82], "Ni": [2.47, 2.69]}, "guest_Voronoi_volume_A3": 12.3, "largest_move_of_the_host_A": 0.33, "guest_Bader_charge_e": -0.15, "segregation_energy_eV": 0.75}}, {"form": "in place of Si, 3.2 Å from the plane", "such_places_per_nm2": 1.14, "r²SCAN": {"site_without_the_guest": {"neighbours": "4 Ni at a mean 2.37 Å and 5 Si at a mean 2.61 Å", "Voronoi_volume_A3": 13.9}, "guest_to_neighbours_A": {"Si": [2.24, 2.25, 2.36, 2.63, 2.69], "Ni": [2.39, 2.44, 2.58, 2.73]}, "guest_Voronoi_volume_A3": 13.3, "largest_move_of_the_host_A": 0.28, "guest_Bader_charge_e": -0.25, "segregation_energy_eV": 1.04}}, {"form": "in place of Si, 2.9 Å from the plane", "such_places_per_nm2": 1.14, "r²SCAN": {"site_without_the_guest": {"neighbours": "5 Ni at a mean 2.38 Å and 5 Si at a mean 2.76 Å", "Voronoi_volume_A3": 14.0}, "guest_to_neighbours_A": {"Si": [2.29, 2.4, 2.48, 2.64], "Ni": [2.4, 2.42, 2.49, 2.55, 2.59]}, "guest_Voronoi_volume_A3": 13.3, "largest_move_of_the_host_A": 0.27, "guest_Bader_charge_e": -0.15, "segregation_energy_eV": 1.46}}, {"form": "in place of Si, 2.9 Å from the plane", "such_places_per_nm2": 1.14, "r²SCAN": {"site_without_the_guest": {"neighbours": "4 Ni at a mean 2.29 Å and 6 Si at a mean 2.70 Å", "Voronoi_volume_A3": 13.7}, "guest_to_neighbours_A": {"Si": [2.34, 2.37, 2.61, 2.61, 2.78, 2.82], "Ni": [2.35, 2.37, 2.42, 2.62]}, "guest_Voronoi_volume_A3": 13.4, "largest_move_of_the_host_A": 0.33, "guest_Bader_charge_e": -0.07, "segregation_energy_eV": 1.49}}, {"form": "in place of Si, 3.0 Å from the plane (the roomiest site)", "such_places_per_nm2": 1.14, "r²SCAN": {"site_without_the_guest": {"neighbours": "4 Ni at a mean 2.36 Å and 5 Si at a mean 2.73 Å", "Voronoi_volume_A3": 15.3}, "guest_to_neighbours_A": {"Si": [2.31, 2.4, 2.47, 2.51], "Ni": [2.38, 2.42, 2.61, 2.67]}, "guest_Voronoi_volume_A3": 14.9, "largest_move_of_the_host_A": 0.3, "guest_Bader_charge_e": -0.12, "segregation_energy_eV": 1.52}}, {"form": "in place of Si, on the plane (the tightest site)", "such_places_per_nm2": 1.14, "r²SCAN": {"site_without_the_guest": {"neighbours": "3 N at a mean 1.80 Å, 1 Ni at a mean 2.29 Å and 3 Si at a mean 2.73 Å", "Voronoi_volume_A3": 9.8}, "guest_to_neighbours_A": {"N": [1.9, 1.95, 1.99], "Si": [2.19], "Ni": [2.43], "Ti": [2.55, 2.62, 2.63]}, "guest_Voronoi_volume_A3": 10.6, "largest_move_of_the_host_A": 0.21, "guest_Bader_charge_e": 0.27, "segregation_energy_eV": 1.75}}], "lowest_form": {"segregation_energy_eV": {"r²SCAN": 0.68, "PBEsol": 0.56, "RPBE": 0.34}, "agreement": "The methods agree on the sign. In r²SCAN, PBEsol and RPBE the guest prefers the bulk. They span 0.34 eV, or 50% of the largest."}, "cohesion": {"method": "The cell is parted between its two materials by 13 Å of vacuum, with a dipole correction, and relaxed. The change in the work of separation is the guest's energy on the faces less that in its lowest form at the interface (Rice and Wang's measure), so a positive one strengthens it and a negative one embrittles it. This is ideal brittle parting, with no plasticity, and it matters only as far as the guest gathers there. r²SCAN relaxed 4 of the potential's forms on the faces. The two materials stay joined at the cell's second interface.", "lab_check": "This sort missed its lab check, of the sign of a guest's effect on adhesion. With the guest in the lowest form that counted on either face, r²SCAN (in some cases r²SCAN+rVV10) had the right sign in 12 of 13 cases where it lowers a measured adhesion, and in 6 of 11 where it raises one (3 of 11 before we found values on oxides' faces unsound, and stopped counting them). With the guest kept on the wire's face those were 9 of 13 and 9 of 11. Most of the measurements are loose, and a bare face can be far more reactive than a real one.", "doubts": ["Some of these results are doubtful; see the notes after them."], "with_the_guest_on_the_face_of_the_wire": {"form": "0.9 Å beneath the outermost plane of the face of NiSi2, though open to the vacuum, with one Si site left empty 2.2 Å away", "r²SCAN": {"site_without_the_guest": {"neighbours": "2 Ni at a mean 2.32 Å and 1 Si at a mean 2.56 Å"}, "guest_off_that_site_A": 2.17, "guest_to_neighbours_A": {"Si": [2.18, 2.24, 2.34, 2.36], "Ni": [2.52, 2.53, 2.6, 2.77]}, "largest_move_of_the_host_A": 0.44, "guest_Bader_charge_e": -0.32, "change_in_work_function_eV": -0.06, "segregation_energy_eV": 0.01}, "change_in_work_of_separation_eV_per_guest": {"r²SCAN": -0.67, "PBEsol": -0.69, "RPBE": -0.64}, "at_this_coverage": {"r²SCAN": {"J_m2": -0.12, "percent_of_the_clean_work": -4.5}}, "agreement": "The methods agree on the sign. In r²SCAN, PBEsol and RPBE it lowers the work of this parting, which may not be the easiest. They span 0.05 eV, or 7% of the largest."}, "with_the_guest_on_the_face_of_the_other_material": "No form there counted, so there's no value, though that parting may be the easier one.", "notes_on_the_results": {"doubts": ["The clean NiSi2 parts more easily within itself, so this isn't where the joint would break, and its own atoms may also gain by staying on the other face.", "So its faces are metastable, and the value of a guest that disturbs them is unsure by up to about 1.0 eV."]}}, "structure": {"about": "The lowest form at the interface, relaxed in r²SCAN, in Å, from the guest outwards. The interface is normal to z.", "cell": [[9.52, 3.298, 0.0], [-7.616, 6.596, 0.0], [-0.016, -0.353, 24.929]], "atoms": "Ni 0.00 0.00 0.00; Si -1.05 0.78 1.84; Si 1.91 -0.89 -1.03; Si -1.85 -1.19 -0.83; Ni 0.21 -2.33 -0.27; Ni -2.11 1.03 -0.20; Ni 1.94 1.36 -0.29; Si -0.12 2.28 -0.78; Si -0.09 -1.89 1.83; N -1.32 -0.82 2.69; N 0.34 1.29 2.82; Si -1.84 1.07 -2.47; Si 0.11 -2.22 -2.51; Si 1.98 1.16 -2.53; N 1.28 -1.48 2.84; Si 3.64 0.36 0.92; Ni -1.80 -1.13 -3.30; Ni 0.06 2.26 -3.26; Si 0.07 0.05 -3.99; N -2.24 1.92 2.70; Ni 1.95 -1.03 -3.34; Si -3.92 -0.17 0.86; Ti 0.18 -0.31 4.08; Ni -2.10 3.52 -0.24; Si 2.08 3.46 0.82; Si 3.61 -1.99 0.27; Si 2.02 -3.66 0.98; N 3.35 0.68 2.63; N -0.63 -3.50 2.66; Ni -3.84 -2.25 -0.16; Si -2.09 3.53 1.89; Si 0.16 -4.43 -0.92; Si -3.80 2.27 -1.07; Si 3.89 2.22 -0.87; Ni 0.14 4.60 -0.17; Ti 2.03 1.83 3.72; Ti -0.76 2.45 4.08; Ti -2.77 0.23 3.94; Ti 2.96 -0.96 3.79; N 2.28 3.51 2.60; Si -3.69 -2.20 -2.44; Ni 3.93 -2.16 -2.10; N -4.21 -0.30 2.62; N -0.59 4.15 2.72; Ti -1.80 -2.48 4.03; Si 0.13 4.45 -2.46; Ti 1.06 -3.14 3.97; N -1.15 0.78 5.22; N 1.77 0.21 5.14; Ni -3.71 2.14 -3.39; Si -3.70 -0.02 -4.06; Si -1.74 -3.30 -4.08; Si -1.87 3.37 -3.97; Si 2.08 -3.23 -3.99; Ni 0.16 -4.41 -3.36; Ni 3.93 2.17 -3.29; Si 2.01 3.29 -4.03; Si 3.93 -0.07 -3.98; N -0.20 -1.99 5.23; N 4.36 -2.11 2.82; Ni -5.55 1.08 -0.27; Si 5.78 -1.03 -1.07; Si -1.79 -1.11 -5.60; Si 0.09 2.24 -5.56; N 0.83 2.95 5.16; Si 2.04 -1.09 -5.60; Ti 1.12 4.58 3.93; N -3.07 -1.40 5.15; Ti -3.77 2.91 3.93; Si -5.60 1.09 -2.52; Ni 0.11 0.03 -6.32; Ti 4.94 1.30 3.72; N 2.64 -2.55 5.15; N -5.33 2.48 2.69; Ti 0.49 1.31 6.43; N -2.11 3.51 5.20; N 3.63 2.40 5.04; N -4.03 1.30 5.15; Ti -1.46 -0.85 6.46; Ti 1.38 -1.45 6.43; Ti -5.59 0.72 3.76; N 6.28 0.13 2.73; N 4.55 -0.31 5.11; Ni 5.90 -1.03 -3.37; Si -3.68 2.22 -5.64; Ti -2.41 1.86 6.44; Si 0.15 -4.39 -5.62; Ti 3.30 0.77 6.33; Si 3.95 2.18 -5.59; Ti 5.81 -1.39 4.02; Ni -3.68 0.01 -6.41; Ti -0.50 -3.62 6.44; Si -1.76 1.12 -7.14; Ni -1.76 -3.30 -6.44; Ni -1.79 3.33 -6.42; Ni 2.04 3.29 -6.38; Si 0.13 -2.16 -7.14; Ni 2.03 -3.28 -6.41; Si 2.02 1.09 -7.13; Ni 3.95 0.01 -6.41; Ti -0.49 4.06 6.42; Ti 2.35 3.49 6.40; N 0.13 -0.33 7.68; Si 7.43 -0.88 1.79; Ti -4.30 -0.32 6.40; Ti 4.24 -2.00 6.39; N -0.84 2.40 7.64; N 2.07 1.86 7.67; N -2.75 0.24 7.69; Si 5.84 -1.09 -5.62; N 2.98 -0.85 7.62; N -1.76 -2.53 7.64; Si -3.67 -2.19 -7.17; N 1.07 -3.10 7.69; Si 0.15 4.39 -7.16; Si 3.93 -2.18 -7.17; Si 0.14 0.02 -8.66; Ti -5.29 2.39 6.43; N -6.85 1.82 5.15; Ti 6.15 0.25 6.38; N 1.11 4.56 7.66; N -3.75 2.97 7.65; Ti -1.20 0.80 8.93; Ti 1.77 0.25 8.92; N 7.45 -0.88 5.18; Si -5.58 1.11 -7.16; Ti -0.19 -2.05 8.94; N 4.91 1.36 7.63; Ti 0.71 2.88 8.94; Si -3.65 0.02 -8.74; Si -1.76 -3.30 -8.75; Si -1.77 3.32 -8.74; Ti -2.96 -1.43 8.95; Si 2.05 3.28 -8.72; Si 2.03 -3.27 -8.74; N -5.59 0.76 7.71; Si 3.96 0.01 -8.74; Ti 2.61 -2.44 8.94; N 5.83 -1.42 7.57; Ni -1.72 1.12 -9.45; Ni 0.12 -2.14 -9.45; Ni 2.02 1.07 -9.45; Ti -2.20 3.59 8.81; Ti -3.99 1.39 9.00; Ti 4.66 -0.28 8.79; Ti 3.67 2.37 8.97; N 0.41 1.21 10.19; N -1.35 -0.87 10.20; N 1.33 -1.34 10.19; Ni -3.63 -2.16 -9.50; Ni 0.16 4.36 -9.50; Ni 3.92 -2.17 -9.51; Si -1.75 -1.05 -10.35; Si 0.18 2.18 -10.35; Si 2.02 -1.10 -10.36; N -2.40 2.02 10.14; N 3.43 0.68 10.11; N -0.61 3.98 9.98; N -0.65 -3.70 10.14; N 2.31 3.42 10.04; N -4.23 -0.33 10.04; N 4.23 -1.85 9.97; Si -3.61 2.22 -10.22; Ni -5.57 1.11 -9.51; Si 0.13 -0.33 11.08; Si 0.12 -4.33 -10.22; Si 3.93 2.16 -10.20; Ti -6.93 1.84 9.00; Ti 7.40 -1.00 8.80; N -5.32 2.49 10.04; N 6.27 0.17 9.97; Si -1.50 3.10 11.29; Si 5.86 -1.09 -10.23; Si 3.93 -0.63 11.28; Si -2.04 -3.47 11.28; Si -1.67 1.14 -11.82; Si 0.09 -2.13 -11.83; Si 2.05 1.03 -11.83; Si 2.10 3.09 11.72; Si -3.83 -0.36 11.72; Ni 0.21 1.82 12.26; Ni -1.78 -1.36 12.26; Si 2.13 -3.75 11.72; Ni 1.98 -1.48 12.26; Si -3.69 -2.19 -11.90; Si 0.18 4.44 -11.91; Si 3.99 -2.22 -11.92; Ni -3.58 2.15 -12.43; Si -5.55 1.11 -11.85; Ni 0.17 -4.29 -12.43; Ni 3.88 2.18 -12.41; Ni 5.87 -1.09 -12.45"}, "run_times": ["relaxations with the learned potential PET-MAD, which propose the guest's sites, 3 runs (96 to 192 atoms): 39 to 957 s each on 16 vCPUs (AMD EPYC, Intel Xeon).", "r²SCAN relaxation, 4 runs (96 to 192 atoms): 94 to 636 s each on 8 vCPUs (AMD EPYC, AMD EPYC 9755, Intel Xeon).", "r²SCAN single point, with a search for lower electronic states, in the DFT code (96 atoms): 442 s on 8 vCPUs (AMD EPYC).", "r²SCAN single point, with a search for lower electronic states, in the DFT code, 2 runs (96 to 192 atoms): 287 to 1,403 s each on 16 vCPUs (AMD EPYC, Intel Xeon).", "PBEsol stresses of the perfect crystal, for its lattice, in the DFT code (3 atoms): 6 s on 16 vCPUs (AMD EPYC).", "PBEsol single point, with a search for lower electronic states, in the DFT code, 2 runs (96 atoms): 231 to 261 s each on 8 vCPUs (AMD EPYC).", "RPBE stresses of the perfect crystal, for its lattice, in the DFT code (3 atoms): 6 s on 16 vCPUs (AMD EPYC).", "RPBE single point, with a search for lower electronic states, in the DFT code, 2 runs (96 atoms): 277 to 314 s each on 8 vCPUs (AMD EPYC, Intel Xeon).", "r²SCAN relaxation, 11 runs (192 atoms): 333 to 1,278 s each on 16 vCPUs (AMD EPYC, Intel Xeon).", "r²SCAN single point, with a search for lower electronic states, in the DFT code, 3 runs (192 atoms): 48 to 75 s each on one H100.", "r²SCAN single point, with a search for lower electronic states, in the DFT code, 8 runs (192 atoms): 323 to 791 s each on 32 vCPUs (AMD EPYC, Intel Xeon).", "PBEsol single point, with a search for lower electronic states, in the DFT code (192 atoms): 427 s on 16 vCPUs (Intel Xeon).", "PBEsol single point, with a search for lower electronic states, in the DFT code, 5 runs (192 atoms): 30 to 52 s each on one H100.", "RPBE single point, with a search for lower electronic states, in the DFT code (192 atoms): 547 s on 16 vCPUs (Intel Xeon).", "RPBE single point, with a search for lower electronic states, in the DFT code, 5 runs (192 atoms): 27 to 49 s each on one H100.", "r²SCAN relaxation, 5 runs (192 atoms): 25 to 36 s each on one H100."]}